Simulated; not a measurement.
{"formula": "Mn2Mo3O8", "space_group": "P6_3mc", "property": "the band gap in LAK, TASK, mTASK or HLE17, semilocal stand-ins for a hybrid", "method": {"name": "a meta-GGA made for gaps, starting from the crystal as relaxed in r²SCAN+U (U = 1.7 eV on Mn and 2.7 eV on Mo)", "program": "VASP 6.6.1", "settings": {"functional": "mTASK"}, "run_in": "mTASK", "in_general": "Each meta-GGA is self-consistent on the ground state's structure and magnetic order, without spin–orbit coupling. Against measured gaps, our mean signed errors for s–p semiconductors and for insulators over 4.5 eV were: TASK +0.1 and −0.5 eV, mTASK +0.4 and +0.5, LAK −0.2 and −2.4, HLE17 −0.3 and −1.7, and r²SCAN −0.6 and −2.5. All were low for oxides with empty d shells, and TASK averaged −0.7 in oxides and fluorides. VASP gives the levels, and our own scripts find the band edges. Any check in GPAW calls Libxc through a wrapper of our own for LAK and HLE17, and makes some of its PAW files afresh."}, "structure": {"cell": {"a": 5.799, "c": 10.303}, "sites": [["Mn", "2b", "1/3", "2/3", 0], ["Mn", "2b", "1/3", "2/3", 0.4381], ["Mo", "6c", 0.1453, 0.8547, 0.7021], ["O", "2a", 0, 0, 0.0637], ["O", "2b", "1/3", "2/3", 0.8031], ["O", "6c", 0.1644, 0.8356, 0.3159], ["O", "6c", 0.4876, 0.5124, 0.5929]], "relaxed_in": "r²SCAN+U (U = 1.7 eV on Mn and 2.7 eV on Mo)", "starting_structure": "a measured one from the Crystallography Open Database"}, "values": {"band_gap_in_mTASK_in_eV": 1.89, "excess_of_the_least_direct_gap_over_the_band_gap_in_mTASK_in_eV": 0.02}, "notes_on_the_results": {"notes": ["Band gap in mTASK, by VASP, on the structure and in the magnetic order that r²SCAN+U gave: 1.89 eV, indirect, from K to M. The least direct gap is 1.91 eV, at M.", "Band gap in r²SCAN+U itself, by our DFT code in the ground state: 1.98 eV, direct, at M.", "Moments within atomic spheres in mTASK: Mn 4.12 to 4.29 μB (r²SCAN+U has 4.03 to 4.17)."]}, "run_times": {"this_calculation": ["VASP, mTASK ground state and band-edge search, including its r²SCAN start (26 atoms, 48 k-points, spin-polarised): 88 min on 16 vCPUs (AMD EPYC)."]}}